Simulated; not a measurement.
{"formula": "URuS3", "space_group": "Pnma", "property": "electric field gradients and quadrupole couplings", "method": {"name": "r²SCAN", "program": "dft", "known_error": "In our tests on 74 crystals, none a known magnet or with a U, 83 quadrupole couplings lay typically 10% from the measured ones, but small ones can be far off, and in four salts with nearly degenerate d orbitals Fe's Mössbauer splittings were mostly 1.6 to 3 times too large."}, "notes": ["The gradients are for atoms at rest. Vzz is the tensor's principal value of largest size. A coupling is the size of eQVzz/h, for the isotope's tabulated quadrupole moment Q (Stone, IAEA, INDC(NDS)-0833, 2021). A site's number counts its element's sites in the structure's order.", "Spin–orbit coupling is left out, which can move the gradients at and beside U. In our tests it moved some heavy elements' by next to nothing, and Bi's in Bi₂Se₃ by over half.", "The gradients are those of the magnetic state, whose order, uneven filling of the orbitals or slight distortion can give a site a gradient or an asymmetry that the structure's symmetry forbids. Where it makes a site's atoms differ, the largest is given. An NQR line leaves out the hyperfine field of that order, which would split it.", "The remaining notes are on the crystal's structure and ground state.", "A partly filled 5f shell has several states in r²SCAN, and a calculation can end in one that is up to 0.1 eV per atom above the lowest, with another gap and another ranking of the magnetic orders.", "The ground state's moments on uranium are the spins alone, without the orbital moments that spin–orbit coupling brings. The real moments on uranium, and their order, may be quite different, or they may vanish.", "r²SCAN puts the filled 5f levels of uranium too high and the empty ones too low, so the real gap may be much wider than r²SCAN's.", "r²SCAN can choose the wrong magnetic order, or give one to a crystal that really has none."], "caution": "Some of these results are doubtful; see the notes after them.", "structure": {"cell": {"a": 6.942, "b": 8.845, "c": 5.969}, "sites": [["U", "4c", 0.1166, 0.25, 0.4335], ["Ru", "4a", 0, 0, 0], ["S", "4c", 0.4563, 0.25, 0.6456], ["S", "8d", 0.1846, 0.5567, 0.6568]], "relaxed_in": "r²SCAN", "starting_structure": "a calculated one from the Materials Project"}, "values": {"sites": {"U": {"Vzz_1e21_V_per_m2": null}, "Ru": {"Vzz_1e21_V_per_m2": -6.74, "asymmetry": 0.39, "isotope": "101Ru", "quadrupole_coupling_size_MHz": 74.9, "highest_NQR_line_MHz": 21.8}, "S1": {"Vzz_1e21_V_per_m2": 6.81, "asymmetry": 0.91, "Vzz_axis": "along b", "isotope": "33S", "quadrupole_coupling_size_MHz": 11.4, "highest_NQR_line_MHz": 6.45}, "S2": {"Vzz_1e21_V_per_m2": 8.58, "asymmetry": 0.31, "Vzz_axis": "at 22° to its shortest bond (to Ru)", "isotope": "33S", "quadrupole_coupling_size_MHz": 14.4, "highest_NQR_line_MHz": 7.31}}}, "ground_state": {"method": "r²SCAN", "program": "dft", "energy_above_hull_meV_per_atom": 4, "magnetic_order": "antiferromagnetic"}, "notes_on_the_results": {"notes": ["In 10²¹ V/m², Vzz comes out as −17.8 (asymmetry 0.06) at U. That isn't given as a value, since the f shell may be partly filled, and this calculation can't be relied on for which of its orbitals are filled.", "By Löwdin's projections, S1's p orbital along the axis of Vzz holds 1.40 electrons, and the two across it 1.52 each on average; S2's p orbital along the axis of Vzz holds 1.39 electrons, and the two across it 1.53 each on average. These counts move charge from anions to cations, so they compare only between sites with like neighbours, and to about 0.03 electron. In our tests an imbalance of under 0.2 electron followed the gradient poorly.", "Where the asymmetry is near 1, Vzz's sign and axis say little.", "The remaining notes are on the crystal's structure and ground state.", "The ground state's band edges weren't searched for again with spin–orbit coupling, so its gap with that may be too wide."]}, "run_times": {"this_property": ["r²SCAN single point with electric field gradients (40 atoms, 60 k-points, spin-polarised): 11 min on 32 vCPUs (AMD EPYC).", "r²SCAN single point (40 atoms, 60 k-points, spin-polarised): 14 min on 32 vCPUs (AMD EPYC).", "Together these used 13 vCPU-hours."]}}